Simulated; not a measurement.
{"formula": "PdBr2", "space_group": "C2/c", "property": "dielectric response", "method": {"name": "r²SCAN perturbation theory for the field, and r²SCAN+rVV10 finite displacements for the vibrations, at 0 K", "program": "dft", "known_error": "In our tests against measurements, in r²SCAN, electronic permittivities over 5, in transition metals' compounds, were typically 16% too high (12 crystals), and static ones under 20 in those compounds were 13% off (10, mostly measured at room temperature)."}, "notes": ["In our tests on crystals that have gaps under 1.5 eV and no Pb or Bi, the electronic permittivity was up to 40% off.", "The indices and the reflectance, at normal incidence, hold well below the gap and above the vibrations, and the polarisability is by Clausius and Mossotti's relation. A single permittivity is a mean over directions, and the single index and the reflectance follow from the mean electronic permittivity. The principal indices are listed lowest first, and the birefringence is their spread.", "Tensors have x along a and y in the plane of a and b, and a Born tensor is that of the atom at its site's listed position, with a row for each direction of the field.", "The listed frequencies are harmonic, at Γ and transverse, with each degenerate set given once. Stability away from Γ wasn't calculated.", "The remaining notes are on the crystal's structure and ground state.", "A real form can lie above another if it is made at high pressure or temperature. DFT can also misrank two forms, as r²SCAN puts rutile above anatase, and hcp Co above bcc."], "caution": "Some of these results are doubtful; see the notes after them.", "values": {"static_permittivity": 6.28, "electronic_permittivity": 5.94, "ionic_permittivity": 0.34, "refractive_index": 2.44, "principal_refractive_indices": [1.921, 2.48, 2.822], "birefringence": 0.9, "reflectance_below_the_gap": 0.175, "electronic_polarisability_Å3_per_formula_unit": 11.9, "static_permittivity_tensor": [[6.49, 0, -0.34], [0, 3.77, 0], [-0.34, 0, 8.57]], "electronic_permittivity_tensor": [[6.21, 0, -0.33], [0, 3.69, 0], [-0.33, 0, 7.9]], "born_charges_e": [{"site": "Pd", "mean": 1.08, "tensor": [[1.05, -0.09, -0.13], [-0.06, 0.38, 0.21], [-0.14, 0.54, 1.82]]}, {"site": "Br", "mean": -0.54, "tensor": [[-0.52, -0.34, 0.06], [-0.21, -0.19, -0.09], [0.07, -0.17, -0.91]]}], "infrared_active_frequencies_cm-1": [77, 87, 97, 118, 129, 228, 238, 242, 263], "permittivity_that_each_adds": [0.01, 0.04, 0.0, 0.01, 0.0, 0.0, 0.2, 0.07, 0.01], "other_optical_frequencies_cm-1": [29, 68, 155, 170, 180, 203], "highest_polar_longitudinal_frequency_cm-1": 264}, "structure": {"cell": {"a": 12.845, "b": 3.918, "c": 6.519, "beta": 101.43}, "sites": [["Pd", "4a", 0, 0, 0], ["Br", "8f", 0.1327, 0.188, 0.3019]], "relaxed_in": "r²SCAN+rVV10", "starting_structure": "a measured one from the Crystallography Open Database"}, "ground_state": {"method": "r²SCAN+rVV10", "program": "dft", "energy_above_hull_meV_per_atom": 21, "magnetic_order": "none"}, "notes_on_the_results": {"notes": ["The least direct gap is only 1.23 eV in r²SCAN+rVV10, whose gaps are usually too narrow, so the electronic permittivity and the figures that grow with it may be too large. In our tests r²SCAN's ε∞ was 7% above measurement in GaAs, but 29% in Cu₂O, whose band edge has d states.", "Of the 0.34 that the ions add to the mean permittivity, 0.20 comes from the vibration at 238 cm⁻¹ (kinetic energy 64% Pd and 36% Br), 0.07 from that at 242 cm⁻¹ (58% Pd and 42% Br) and 0.04 from that at 87 cm⁻¹ (98% Br). The polar vibrations' mean frequency, weighted by what each adds and taken over inverse squares, is 172 cm⁻¹. That leaves out those under 87 cm⁻¹, which together add only 0.01.", "The lowest optical vibration's kinetic energy is 100% Br, and the highest one's 69% Pd and 31% Br.", "The structure's symmetry forbids piezoelectricity.", "The remaining notes are on the crystal's structure and ground state.", "The crystal lies 21 meV per atom above another structure of this formula, one built by analogy with a form of PdI₂, in space group P2_1/c.", "In our tests on compounds of Rh, Ir, Pd, Pt or Au with oxygen or a halogen, so narrow a gap in r²SCAN+rVV10 was typically 45 to 65% narrower than HSE06's, which may itself be too wide."]}, "run_times": {"this_property": ["r²SCAN+rVV10 finite-difference Γ-point phonons with their ground state (6 atoms, 128 k-points): 25 s on 16 vCPUs (AMD EPYC).", "r²SCAN DFPT permittivity and Born charges with their ground state (6 atoms, 128 k-points, further k-points of its own for the field's response): 16 s on 16 vCPUs (AMD EPYC).", "Together these used 11 vCPU-minutes."]}}